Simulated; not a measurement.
{"material": "amorphous SiO₂/largely crystalline HfO₂ with an oxide layer of 75% Nb and 25% Ba", "family": "dipole layers between amorphous silica and largely crystalline hafnia", "design": {"dopant": "Nb", "codopant": "Ba", "share": 25}, "added_cations_1e14_per_cm2": {"Ba": 1.81, "Nb": 5.44}, "method": "Learned potentials made this structure. NEP89 quenched the two films, and PET-MAD relaxed them, and then, with every mass set to 25 u, melted the middle of the stack at 5000 K, held it at 3200 K for 4.5 ps, cooled it to 1400 K in 9 ps and then to 100 K, and relaxed it. r²SCAN at 500 eV (PAW, Γ point, dipole correction) then relaxed it for up to 12 steps, towards 0.12 eV/Å. Atoms tagged 0 stayed where the potentials put them, and those tagged 2 moved as one body. The undoped stacks' and crystalline oxides' values were calculated beforehand in the DFT code, with the same PAW files. A threshold shift is the vacuum step of a blank, which is the same stack with a layer of HfO₂, less this stack's.", "check_against_measurements": "This method missed its check: for six elements, differences between mean shifts were 0.32 V off, where 0.25 was allowed and predicting no change gives 0.44. That supports a large change's direction, and not its size. The other quantities are unchecked. No measured shift was compared for Ba. No measured shift was compared for Nb.", "limits": "There is no silicon channel, gate metal or fixed charge, and the layer was put at the interface by hand. The potentials have no explicit long-range electrostatics. PET-MAD's energies favour large dipoles more than r²SCAN's do, so it probably exaggerates differences between layers. The slab's free faces can set its gap. The melt's height is fixed by an assumed volume for each oxide, which the added thickness mostly repeats.", "note": "This is one small glass. Its step scatters from glass to glass by 0.6 to 1.2 V, depending on the layer, so only the mean of many is a prediction. A state's shares are as the DFT code divides it among the atoms, and another division would give other shares.", "zero_of_the_shifts": "The blank only adds HfO₂ to HfO₂, which should shift nothing, yet its vacuum step lies 0.26 ± 0.05 V from that of the stack with no layer, for an unknown cause. So the zero of these shifts is unsure by about that much, and those from the blank were mostly more negative than the measured ones.", "threshold_shift_of_all_cells_V": {"mean": -0.672, "standard_error": 0.066, "cells": 127, "mean_from_the_stack_with_no_layer": -0.406}, "r2SCAN": {"vacuum_step_hafnia_less_silica_eV": -0.594, "slab_gap_eV": 3.224, "highest_filled_state_shares": {"Si": 0.0, "O": 0.95, "Hf": 0.04, "Nb": 0.0, "Ba": 0.0}, "lowest_empty_state_shares": {"Si": 0.01, "O": 0.33, "Hf": 0.02, "Nb": 0.63, "Ba": 0.0}, "threshold_shift_V": -0.799, "largest_force_left_eV_per_angstrom": 1.177, "dopants": {"Ba": {"effective_coordination_number": 4.78, "oxygen_bond_angstrom": 2.729, "share_of_its_oxygens_on_Si": 0.36, "share_of_its_oxygens_on_Hf": 0.36}, "Nb": {"effective_coordination_number": 4.65, "oxygen_bond_angstrom": 1.928, "share_of_its_oxygens_on_Si": 0.11, "share_of_its_oxygens_on_Hf": 0.79}}, "Si_O_Si_bridges": 45, "oxygens_on_one_Si": 6, "O_O_bonds": 0}, "structure_from_the_learned_potentials": {"cell_angstrom": [10.5, 10.5, 30.0], "elements": "Si O O O O O O O O O Si Si O Si O O O O O Si O O Si Si Si O O Si O O O O O Si Si Si Si O O O Si O Si O O Si O Si O O O O O O O Si Si O O Si O Si Si O O Si O O O O O Si Hf Hf O Hf Hf O O O Hf O Hf O O O O O O O O O O O Hf Hf O O O O O O O O O O O Hf O O O Hf O Hf Hf O Hf O O Hf O Hf Hf O O Hf O O Hf O O Hf Hf O Hf O O O Hf O Hf O O Hf O Nb O Ba O O O Nb Nb O O O O Ba O O O Nb O O O Nb Nb O O", "tags": "0100100000001111101000011001101000111101010101101010101100100110000111101112121222122222222111221122211212211212121112121222111221112121111212211111111111111111111111111", "positions_angstrom": [[1.001, 0.464, 6.474], [0.912, 9.165, 10.074], [0.733, 9.462, 5.848], [10.414, 1.648, 6.133], [2.646, 9.903, 11.966], [9.079, 9.995, 8.812], [3.467, 5.588, 7.687], [7.79, 6.24, 5.486], [2.524, 7.428, 5.861], [0.857, 7.606, 7.799], [3.625, 1.691, 6.938], [9.263, 5.832, 6.069], [9.538, 2.634, 12.307], [4.539, 7.909, 10.668], [7.224, 1.764, 13.213], [7.521, 4.205, 12.401], [7.527, 6.746, 11.598], [1.061, 4.887, 8.036], [0.764, 1.078, 13.327], [0.24, 6.236, 8.429], [2.949, 3.075, 7.425], [9.174, 3.035, 8.166], [0.988, 7.881, 6.197], [8.224, 5.337, 11.47], [2.678, 4.006, 11.44], [4.939, 6.402, 5.538], [7.831, 2.153, 6.108], [0.375, 1.83, 11.896], [0.228, 6.388, 10.021], [4.55, 7.909, 7.618], [4.344, 1.147, 10.725], [6.599, 3.22, 8.166], [0.977, 0.293, 8.08], [2.572, 4.368, 8.299], [7.917, 2.636, 12.071], [0.092, 10.368, 9.372], [0.526, 6.235, 11.605], [7.416, 9.153, 10.708], [10.41, 6.859, 5.476], [2.979, 7.579, 10.825], [3.802, 6.824, 6.653], [7.69, 2.387, 10.46], [9.294, 2.764, 6.542], [8.199, 4.803, 9.925], [5.089, 1.95, 6.27], [6.951, 8.205, 11.931], [2.891, 4.179, 9.839], [7.906, 3.385, 9.143], [1.653, 2.722, 11.554], [3.947, 0.714, 8.171], [7.455, 8.908, 16.495], [9.305, 6.053, 7.693], [10.496, 0.95, 10.585], [6.349, 5.993, 7.648], [1.753, 5.28, 11.983], [3.919, 0.432, 12.156], [7.565, 9.588, 9.142], [6.233, 4.165, 5.711], [0.874, 7.722, 12.214], [6.339, 5.727, 6.042], [6.504, 0.295, 8.916], [4.907, 0.326, 9.407], [1.836, 8.666, 11.285], [2.498, 0.951, 6.026], [7.126, 8.416, 8.123], [6.422, 2.822, 6.579], [9.533, 4.225, 5.817], [9.68, 5.563, 12.183], [5.447, 6.892, 9.817], [3.976, 4.02, 12.3], [4.625, 9.31, 9.888], [5.906, 7.376, 8.353], [1.755, 2.548, 20.54], [5.247, 2.619, 20.468], [2.814, 9.454, 18.204], [8.795, 7.022, 24.095], [5.27, 8.231, 20.361], [1.792, 8.276, 22.51], [0.084, 6.826, 20.549], [1.795, 0.301, 22.705], [3.544, 9.688, 22.994], [5.294, 8.276, 22.512], [5.148, 3.385, 17.155], [0.047, 5.872, 24.518], [3.544, 3.065, 24.465], [8.794, 5.549, 22.709], [0.044, 8.312, 24.467], [5.293, 3.025, 22.509], [7.04, 3.064, 24.465], [7.044, 8.314, 24.47], [3.546, 0.625, 24.519], [7.022, 9.47, 20.888], [10.465, 9.141, 15.973], [3.526, 4.706, 17.16], [3.545, 4.437, 22.994], [0.044, 9.686, 22.997], [5.581, 3.066, 15.252], [2.441, 7.478, 15.855], [0.045, 3.063, 24.463], [7.043, 0.624, 24.523], [1.795, 3.026, 22.509], [5.175, 4.148, 19.156], [0.14, 9.324, 20.866], [3.545, 5.874, 24.521], [3.526, 1.636, 20.29], [8.794, 8.276, 22.512], [5.296, 0.3, 22.705], [9.269, 8.193, 17.27], [3.501, 9.314, 20.864], [5.293, 5.551, 22.706], [10.465, 1.665, 20.609], [7.044, 9.687, 22.999], [3.386, 2.117, 17.23], [1.796, 7.021, 24.092], [4.228, 0.295, 17.587], [2.5, 10.488, 15.734], [7.169, 0.21, 19.242], [8.793, 0.3, 22.71], [6.795, 4.598, 17.281], [5.295, 1.772, 24.092], [0.45, 4.886, 16.944], [8.794, 1.772, 24.094], [5.294, 7.022, 24.095], [7.043, 5.875, 24.519], [0.737, 2.103, 16.209], [1.746, 8.255, 20.255], [3.399, 4.198, 20.846], [0.045, 0.624, 24.519], [1.796, 1.773, 24.092], [5.232, 6.638, 18.896], [7.044, 1.611, 20.739], [0.101, 5.333, 19.161], [7.043, 4.438, 22.994], [3.6, 6.887, 20.761], [0.045, 4.437, 22.993], [1.512, 3.533, 18.811], [5.478, 9.61, 18.803], [7.089, 4.144, 20.824], [8.917, 8.021, 20.445], [1.797, 5.551, 22.702], [7.095, 5.369, 19.176], [3.54, 8.315, 24.464], [8.794, 3.026, 22.51], [5.538, 1.296, 14.264], [5.695, 1.68, 18.42], [8.862, 2.66, 20.315], [8.883, 4.134, 19.026], [8.539, 4.198, 15.564], [0.105, 4.162, 20.86], [3.54, 1.422, 13.459], [2.006, 6.219, 18.956], [1.87, 1.516, 14.8], [1.706, 8.848, 16.673], [5.27, 10.38, 12.806], [0.607, 8.2, 18.249], [6.008, 6.642, 14.976], [5.289, 0.254, 15.909], [3.775, 5.642, 14.193], [2.415, 3.368, 14.963], [8.604, 9.28, 18.857], [5.328, 7.942, 12.08], [7.339, 7.808, 15.026], [7.558, 8.696, 13.338], [7.13, 6.977, 20.488], [8.809, 6.829, 15.635], [1.841, 3.665, 16.885], [3.694, 5.581, 19.438], [8.591, 1.596, 18.809], [8.881, 6.588, 18.591]]}, "structure_after_r2SCAN": {"cell_angstrom": [10.5, 10.5, 30.0], "elements": "Si O O O O O O O O O Si Si O Si O O O O O Si O O Si Si Si O O Si O O O O O Si Si Si Si O O O Si O Si O O Si O Si O O O O O O O Si Si O O Si O Si Si O O Si O O O O O Si Hf Hf O Hf Hf O O O Hf O Hf O O O O O O O O O O O Hf Hf O O O O O O O O O O O Hf O O O Hf O Hf Hf O Hf O O Hf O Hf Hf O O Hf O O Hf O O Hf Hf O Hf O O O Hf O Hf O O Hf O Nb O Ba O O O Nb Nb O O O O Ba O O O Nb O O O Nb Nb O O", "tags": "0100100000001111101000011001101000111101010101101010101100100110000111101112121222122222222111221122211212211212121112121222111221112121111212211111111111111111111111111", "positions_angstrom": [[1.001, 0.464, 6.474], [0.877, 9.122, 10.057], [0.733, 9.462, 5.848], [10.414, 1.648, 6.133], [2.659, 9.87, 11.885], [9.079, 9.995, 8.812], [3.467, 5.588, 7.687], [7.79, 6.24, 5.486], [2.524, 7.428, 5.861], [0.857, 7.606, 7.799], [3.625, 1.691, 6.938], [9.263, 5.832, 6.069], [9.706, 2.675, 12.273], [4.518, 7.892, 10.645], [7.479, 1.489, 13.012], [7.61, 4.09, 12.436], [7.447, 6.686, 11.831], [1.061, 4.887, 8.036], [0.88, 1.004, 13.3], [0.24, 6.236, 8.429], [2.949, 3.075, 7.425], [9.174, 3.035, 8.166], [0.988, 7.881, 6.197], [8.205, 5.314, 11.517], [2.737, 3.962, 11.414], [4.939, 6.402, 5.538], [7.831, 2.153, 6.108], [0.503, 1.78, 11.894], [0.208, 6.354, 10.025], [4.55, 7.909, 7.618], [4.304, 1.196, 10.623], [6.599, 3.22, 8.166], [0.977, 0.293, 8.08], [2.572, 4.368, 8.299], [8.094, 2.562, 12.015], [0.095, 10.351, 9.369], [0.559, 6.185, 11.601], [7.41, 9.024, 10.675], [10.41, 6.859, 5.476], [2.96, 7.538, 10.722], [3.802, 6.824, 6.653], [7.819, 2.342, 10.421], [9.294, 2.764, 6.542], [8.137, 4.814, 9.958], [5.089, 1.95, 6.27], [6.87, 8.205, 11.973], [2.903, 4.183, 9.819], [7.906, 3.385, 9.143], [1.807, 2.607, 11.508], [3.947, 0.714, 8.171], [7.959, 9.548, 16.593], [9.305, 6.053, 7.693], [10.531, 0.921, 10.596], [6.349, 5.993, 7.648], [1.742, 5.177, 11.962], [3.936, 0.396, 12.008], [7.565, 9.588, 9.142], [6.233, 4.165, 5.711], [0.913, 7.674, 12.19], [6.339, 5.727, 6.042], [6.504, 0.295, 8.916], [4.909, 0.315, 9.381], [1.836, 8.62, 11.236], [2.498, 0.951, 6.026], [7.126, 8.416, 8.123], [6.422, 2.822, 6.579], [9.533, 4.225, 5.817], [9.677, 5.578, 12.203], [5.477, 6.896, 9.821], [4.093, 4.013, 12.161], [4.63, 9.305, 9.887], [5.906, 7.376, 8.353], [2.237, 2.318, 19.958], [5.767, 2.35, 19.887], [3.16, 9.193, 17.861], [9.347, 6.716, 23.549], [5.823, 8.014, 19.846], [2.343, 7.97, 21.965], [0.587, 6.612, 20.084], [2.346, -0.005, 22.159], [4.096, 9.382, 22.448], [5.846, 7.97, 21.967], [5.654, 3.274, 16.668], [0.599, 5.566, 23.972], [4.096, 2.759, 23.92], [9.346, 5.243, 22.163], [0.596, 8.006, 23.921], [5.844, 2.719, 21.963], [7.592, 2.758, 23.919], [7.595, 8.008, 23.924], [4.097, 0.319, 23.973], [7.546, 9.2, 20.3], [10.881, 9.022, 15.524], [4.069, 4.65, 16.753], [4.096, 4.131, 22.448], [0.596, 9.38, 22.451], [5.867, 2.914, 14.776], [2.726, 7.229, 15.299], [0.596, 2.757, 23.918], [7.595, 0.318, 23.978], [2.346, 2.72, 21.963], [5.763, 3.984, 18.676], [0.721, 9.095, 20.352], [4.097, 5.568, 23.976], [4.0, 1.358, 19.305], [9.345, 7.97, 21.967], [5.848, -0.006, 22.159], [9.632, 8.192, 16.809], [4.048, 9.033, 20.357], [5.845, 5.245, 22.16], [10.955, 1.44, 19.948], [7.595, 9.381, 22.453], [3.809, 2.032, 16.514], [2.347, 6.715, 23.547], [4.486, 0.185, 17.326], [2.851, 10.308, 15.486], [7.707, -0.063, 18.551], [9.345, -0.006, 22.164], [7.279, 4.474, 16.703], [5.846, 1.466, 23.547], [0.934, 4.969, 16.485], [9.346, 1.466, 23.548], [5.845, 6.716, 23.549], [7.594, 5.569, 23.973], [1.113, 2.056, 16.087], [2.285, 8.059, 19.731], [3.975, 3.845, 20.315], [0.596, 0.318, 23.974], [2.347, 1.467, 23.546], [5.741, 6.466, 18.38], [7.554, 1.351, 20.111], [0.613, 5.215, 18.668], [7.594, 4.131, 22.448], [4.257, 6.559, 20.396], [0.597, 4.131, 22.448], [2.046, 3.44, 18.299], [5.869, 9.497, 18.352], [7.665, 3.853, 20.261], [9.425, 7.788, 19.944], [2.349, 5.245, 22.157], [7.635, 5.176, 18.662], [4.092, 8.009, 23.918], [9.345, 2.72, 21.965], [5.772, 1.092, 14.008], [6.173, 1.553, 17.808], [9.339, 2.44, 19.7], [9.418, 3.997, 18.46], [9.161, 4.485, 15.081], [0.645, 3.923, 20.313], [3.712, 1.351, 13.341], [2.571, 6.095, 18.584], [2.123, 1.382, 14.696], [2.088, 8.57, 16.251], [5.345, 10.305, 12.478], [1.011, 7.817, 17.694], [5.653, 7.485, 15.409], [5.634, -0.14, 15.548], [4.359, 5.67, 13.941], [2.558, 3.368, 14.559], [9.343, 9.207, 18.538], [5.254, 7.86, 12.09], [6.994, 8.544, 15.192], [7.371, 8.889, 13.339], [7.638, 6.696, 20.017], [8.391, 7.252, 15.413], [2.352, 3.756, 16.401], [4.254, 5.381, 19.016], [9.032, 1.476, 18.161], [9.333, 6.475, 18.083]]}, "run_times": ["melt and quench of 2 cells with the learned potential PET-MAD, 64 runs (169 atoms): 2,236 to 5,344 s each on 4 vCPUs (AMD EPYC, Intel Xeon).", "r²SCAN relaxation, 127 runs (169 atoms): 127 to 1,087 s each on 16 vCPUs (AMD EPYC, Intel Xeon).", "HSE06 single point, 4 runs (169 atoms): 777 to 958 s each on 16 vCPUs (Intel Xeon)."]}